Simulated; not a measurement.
{"formula": "Sr4Al6O12(SO4)", "space_group": "I-43m", "property": "relaxed structure and formation energy", "method": {"name": "r²SCAN", "program": "dft", "known_error": "On oxides and halides in our tests, it missed measured formation enthalpies by 0.07 eV per atom and volumes by 1% on average. Its competing phases and elements may have used any of our builds. Put on one zero, their energies agreed within 0.13 meV per atom in nine of ten, but about one magnetic run in fifty ended in another state."}, "notes": ["The hull is built from a list of measured and predicted phases of these elements, in the same method. Most of those were relaxed by a learned potential and then loosely by DFT, which in a few left the potential's cell as it was.", "A label such as O1 counts that element's sites, in the structure's order.", "The gap in r²SCAN is typically 20 to 30% too narrow, by our tests."], "caution": "Some of these results are doubtful; see the notes after them.", "structure": {"cell": {"a": 9.494}, "sites": [["Sr", "8c", 0.2374, 0.2374, 0.2374], ["Al", "12d", 0.25, 0.5, 0], ["S", "2a", 0, 0, 0], ["O", "8c", 0.0899, 0.0899, 0.0899], ["O", "24g", 0.1588, 0.1588, 0.4902]], "relaxed_in": "r²SCAN", "before_relaxation": {"source": "a calculated one from the Open Quantum Materials Database", "space_group": "I-43m", "cell": {"a": 9.455}, "sites": [["Sr", "8c", 0.2372, 0.2372, 0.2372], ["Al", "12d", 0.25, 0.5, 0], ["S", "2a", 0, 0, 0], ["O", "8c", 0.0907, 0.0907, 0.0907], ["O", "24g", 0.1603, 0.1603, 0.488]]}}, "values": {"formation_energy_eV_per_atom": -3.116, "energy_above_hull_meV_per_atom": 9, "cohesive_energy_eV_per_atom": 5.97, "band_gap_eV": 4.62, "gap_is_direct": true, "least_direct_gap_eV": 4.62, "density_g_per_cm3": 3.11, "volume_Å3_per_atom": 15.84, "magnetic_order": "none", "dimensions_of_bonding": 3, "is_polar": false, "nearest_neighbours_Å": {"S–O": 1.48, "Al–O": 1.74, "Sr–O": 2.42}, "neighbours": {"Sr": "7 O (1 at 2.42, 3 at 2.62 and 3 at 2.73 Å)", "Al": "4 O at 1.74 Å [AlO₄ tetrahedron, angles 104 to 120°]", "S": "4 O at 1.48 Å", "O1": "1 S at 1.48 Å and 1 Sr at 2.42 Å", "O2": "2 Al at 1.74 Å (149° apart) and 2 Sr at 2.62 and 2.73 Å"}, "shortest_distances_of_other_pairs_Å": {"Al–Al": 3.36, "Sr–Al": 3.36}, "lowest_mixture_of_other_formulas": [{"formula": "SrAl2O4", "space_group": "P2_1", "share_of_atoms": 0.778, "formation_energy_eV_per_atom": -3.323, "structure_is_from": "the Materials Project"}, {"formula": "SrSO4", "space_group": "Pnma", "share_of_atoms": 0.222, "formation_energy_eV_per_atom": -2.422, "structure_is_from": "the Materials Project"}], "energy_above_that_mixture_meV_per_atom": 7}, "measured": ["Measured: volume 15.38 Å³/atom (diffraction)."], "notes_on_the_results": {"notes": ["A learned potential took the relaxation's first steps, and DFT finished it. Its relaxation looked for no distortion of lower symmetry, except any that an order of spins or orbitals brings. A separate calculation of its harmonic phonons, in the same method, gave an imaginary mode. That may mean that the crystal would distort at 0 K. These values are for the structure as given.", "Through its 7 O, Sr shares edges with 6 Al, and corners with 6 Sr and 1 S. Through its 4 O, Al shares edges with 4 Sr, and corners with 4 Al (Al–O–Al 149°). Through its 4 O, S shares corners with 4 Sr.", "The formation energy is relative to fcc Sr (ferromagnetic in r²SCAN, unlike the real metal; the moments lower that metal by about 8 meV per Sr atom), fcc Al, orthorhombic S₈ and O₂ molecules.", "The crystal lies 9 meV per atom above another structure of this formula, in space group Aem2. That structure has a formation energy of −3.124 eV per atom and 15.4 Å³ per atom, and is listed with 108 atoms in its primitive cell. On its own mesh of k-points, that structure's gap is 4.7 eV in r²SCAN.", "No moments survive from a start with parallel spins.", "The band gap is direct, at Γ."]}, "run_times": {"relaxation_and_ground_state": ["The learned potential PET-MAD, first guess at the structure, which DFT may not use (27 atoms): 16 s on 4 vCPUs (AMD EPYC).", "r²SCAN single point, 2 runs (27 atoms): 21 s (3×3×3 k-mesh, spin-polarised) and 25 s (5×5×5 k-mesh) on 4 vCPUs (AMD EPYC).", "r²SCAN relaxation (27 atoms, 3×3×3 k-mesh, 4 steps): 18 s on 4 vCPUs (AMD EPYC).", "r²SCAN single point with band energies (27 atoms, 3×3×3 k-mesh, bands at 22 k-points): 11 s on 16 vCPUs (AMD EPYC).", "r²SCAN single point with band energies (27 atoms, 3×3×3 k-mesh, bands at 2 k-points): 14 s on 4 vCPUs (AMD EPYC).", "Together these used 9.2 vCPU-minutes."]}}